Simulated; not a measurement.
{"material": "amorphous SiO₂/largely crystalline HfO₂ with an oxide layer of 50% P and 50% Tc", "family": "dipole layers between amorphous silica and largely crystalline hafnia", "design": {"dopant": "P", "codopant": "Tc", "share": 50}, "added_cations_1e14_per_cm2": {"P": 3.63, "Tc": 3.63}, "method": "Learned potentials made this structure. NEP89 quenched the two films, and PET-MAD relaxed them, and then, with every mass set to 25 u, melted the middle of the stack at 5000 K, held it at 3200 K for 4.5 ps, cooled it to 1400 K in 9 ps and then to 100 K, and relaxed it. r²SCAN at 500 eV (PAW, Γ point, dipole correction) then relaxed it for up to 12 steps, towards 0.12 eV/Å. Atoms tagged 0 stayed where the potentials put them, and those tagged 2 moved as one body. The undoped stacks' and crystalline oxides' values were calculated beforehand in the DFT code, with the same PAW files. A threshold shift is the vacuum step of a blank, which is the same stack with a layer of HfO₂, less this stack's. In trials with P alone, no chain of bonds joined the silica to the hafnia in 3 of 16 cells. The shift of such a cell is that of two separate faces with the oxide between them, and not of a bonded gate stack. In trials with Tc alone, no chain of bonds joined the silica to the hafnia in 8 of 11 cells. The shift of such a cell is that of two separate faces with the oxide between them, and not of a bonded gate stack.", "check_against_measurements": "This method missed its check: for six elements, differences between mean shifts were 0.32 V off, where 0.25 was allowed and predicting no change gives 0.44. That supports a large change's direction, and not its size. The other quantities are unchecked. No measured shift was compared for P. No measured shift was compared for Tc.", "limits": "There is no silicon channel, gate metal or fixed charge, and the layer was put at the interface by hand. The potentials have no explicit long-range electrostatics. PET-MAD's energies favour large dipoles more than r²SCAN's do, so it probably exaggerates differences between layers. The slab's free faces can set its gap. The melt's height is fixed by an assumed volume for each oxide, which the added thickness mostly repeats.", "note": "This is one small glass. Its step scatters from glass to glass by 0.6 to 1.2 V, depending on the layer, so only the mean of many is a prediction. A state's shares are as the DFT code divides it among the atoms, and another division would give other shares.", "zero_of_the_shifts": "The blank only adds HfO₂ to HfO₂, which should shift nothing, yet its vacuum step lies 0.26 ± 0.05 V from that of the stack with no layer, for an unknown cause. So the zero of these shifts is unsure by about that much, and those from the blank were mostly more negative than the measured ones.", "left_out_of_the_mean_because": "the gap was under 0.2 eV", "r2SCAN": {"vacuum_step_hafnia_less_silica_eV": 0.152, "slab_gap_eV": 0.014, "highest_filled_state_shares": {"O": 0.82, "Si": 0.0, "Hf": 0.03, "Tc": 0.15, "P": 0.01}, "lowest_empty_state_shares": {"O": 0.73, "Si": 0.0, "Hf": 0.02, "Tc": 0.24, "P": 0.01}, "threshold_shift_V": -1.77, "largest_force_left_eV_per_angstrom": 0.193, "dopants": {"P": {"effective_coordination_number": 3.85, "oxygen_bond_angstrom": 1.539, "share_of_its_oxygens_on_Si": 0.13, "share_of_its_oxygens_on_Hf": 0.53}, "Tc": {"effective_coordination_number": 4.06, "oxygen_bond_angstrom": 1.752, "share_of_its_oxygens_on_Si": 0.12, "share_of_its_oxygens_on_Hf": 0.25}}, "Si_O_Si_bridges": 46, "oxygens_on_one_Si": 4, "O_O_bonds": 0}, "structure_from_the_learned_potentials": {"cell_angstrom": [10.5, 10.5, 31.0], "elements": "O O O O Si O Si O O O O O Si O O Si Si Si O Si Si O O O Si O Si O O Si O O O Si O O O O O Si Si O O Si O O O O O Si Si O O O O O O Si Si O Si O O O Si Si O O Si O O Si O O Hf Hf O O O O O O O O O Hf Hf O Hf O Hf Hf Hf Hf O O Hf O Hf O O O O O O O O Hf Hf O Hf Hf Hf O O O Hf O O O O O O Hf O Hf O O O O O O Hf Hf O O O Hf O O O O Hf Hf O Tc O O O O O O O P Tc P Tc O P O O O O P O O O O Tc O O O O O O O", "tags": "10110000110111101011100100001110110111110001000101110100000011100101001011211212112221121211122221221211121222221122222121121111121221211112221211111111111111111111111111111111", "positions_angstrom": [[5.217, 10.381, 11.69], [8.443, 6.073, 7.696], [6.409, 5.508, 12.296], [5.313, 10.229, 19.776], [9.724, 2.888, 8.178], [2.887, 0.908, 7.882], [4.263, 3.494, 6.85], [10.034, 6.24, 5.686], [0.882, 9.379, 9.913], [2.572, 3.446, 12.375], [4.219, 4.968, 6.183], [10.133, 6.576, 10.021], [3.627, 1.738, 9.094], [4.962, 6.376, 10.276], [0.992, 5.406, 12.079], [7.697, 0.242, 5.707], [2.578, 1.872, 12.181], [8.454, 5.959, 6.063], [9.406, 0.596, 14.772], [2.49, 4.911, 11.773], [5.082, 6.341, 11.897], [3.634, 6.554, 8.045], [2.22, 6.694, 5.88], [9.548, 3.295, 13.797], [1.938, 1.7, 6.796], [7.77, 4.581, 5.473], [6.352, 8.117, 5.967], [4.83, 7.526, 5.823], [7.794, 5.531, 10.034], [6.014, 0.44, 10.416], [8.306, 3.653, 11.62], [3.028, 2.708, 6.094], [8.922, 8.796, 8.847], [9.113, 5.672, 9.1], [8.655, 2.882, 6.99], [9.194, 2.075, 9.515], [5.134, 7.864, 12.425], [3.7, 5.73, 12.494], [2.929, 1.654, 10.591], [8.499, 2.165, 11.003], [7.491, 9.409, 8.35], [9.236, 10.458, 5.264], [0.541, 7.594, 7.781], [1.721, 8.59, 11.051], [6.641, 9.567, 5.235], [3.904, 3.24, 8.442], [10.012, 4.357, 8.812], [6.778, 9.711, 9.744], [6.643, 8.289, 7.55], [3.487, 6.338, 9.607], [7.844, 5.191, 11.618], [2.83, 9.381, 11.935], [7.672, 0.173, 7.341], [0.601, 7.926, 12.026], [0.144, 10.117, 7.549], [0.609, 8.67, 5.38], [5.844, 3.1, 6.679], [0.024, 8.908, 8.629], [0.727, 7.261, 6.181], [7.322, 1.73, 5.155], [10.403, 6.512, 11.64], [2.747, 4.993, 10.161], [2.6, 7.529, 10.227], [1.306, 0.767, 5.624], [0.179, 10.134, 5.918], [4.375, 9.265, 12.461], [0.671, 2.4, 7.596], [8.986, 6.129, 12.323], [3.73, 6.478, 6.447], [7.495, 7.1, 5.421], [5.043, 1.02, 9.282], [7.357, 3.101, 6.062], [10.385, 0.155, 20.262], [10.291, 1.852, 22.191], [7.363, 7.088, 25.417], [1.064, 3.813, 21.669], [10.144, 5.398, 22.242], [8.511, 1.839, 25.845], [7.456, 1.863, 22.108], [8.837, 3.59, 24.032], [5.042, 1.656, 22.282], [2.437, 2.145, 22.082], [3.261, 5.335, 25.842], [0.863, 3.586, 23.839], [0.824, 8.838, 25.797], [1.147, 0.088, 21.734], [3.89, 8.884, 20.261], [8.512, 8.837, 25.845], [8.894, 1.98, 20.652], [6.112, 3.591, 23.832], [0.884, 7.069, 21.699], [5.986, 3.41, 21.683], [8.489, 0.458, 17.116], [7.363, 3.589, 25.418], [3.267, 8.842, 25.841], [6.07, 8.84, 25.786], [4.703, 8.841, 24.311], [4.954, 7.246, 20.137], [9.954, 8.839, 24.323], [3.266, 1.839, 25.841], [8.552, 2.669, 16.326], [3.582, 3.589, 24.024], [7.328, 6.943, 16.58], [5.357, 5.606, 17.779], [4.857, 8.939, 22.13], [3.587, 7.089, 24.032], [1.931, 2.897, 19.905], [4.702, 1.841, 24.311], [7.366, 0.087, 25.418], [0.822, 1.84, 25.799], [9.954, 1.84, 24.324], [2.116, 3.587, 25.422], [6.345, 0.085, 21.633], [6.995, 9.983, 16.3], [8.835, 7.092, 24.026], [6.066, 5.34, 25.789], [2.116, 7.089, 25.422], [6.113, 7.087, 23.83], [0.865, 7.092, 23.838], [5.033, 5.223, 22.219], [3.586, 0.092, 24.025], [2.043, 5.512, 21.377], [3.319, 10.231, 17.632], [2.121, 0.088, 25.423], [10.237, 8.94, 22.192], [6.136, 7.022, 21.715], [7.878, 0.265, 20.326], [2.863, 0.558, 20.384], [4.376, 2.782, 20.296], [0.818, 5.343, 25.79], [7.474, 6.83, 19.315], [8.508, 5.342, 25.841], [4.7, 5.338, 24.313], [8.773, 5.296, 20.274], [6.07, 1.842, 25.785], [2.158, 8.752, 21.4], [2.499, 0.243, 15.296], [5.558, 0.022, 17.527], [7.411, 8.656, 21.513], [8.839, 0.089, 24.032], [0.865, 0.088, 23.842], [6.114, 0.088, 23.832], [9.042, 9.078, 20.23], [9.95, 5.342, 24.317], [3.024, 7.172, 16.254], [10.196, 1.76, 13.787], [2.45, 4.354, 15.131], [7.534, 5.645, 21.733], [2.42, 4.837, 17.713], [1.2, 1.226, 12.674], [4.831, 1.049, 15.655], [0.851, 2.292, 15.171], [6.996, 1.602, 10.876], [9.144, 3.333, 17.544], [1.704, 3.471, 16.316], [2.204, 0.462, 16.918], [2.173, 6.596, 17.585], [0.543, 6.799, 17.257], [3.894, 0.523, 14.632], [0.107, 3.92, 17.109], [8.555, 4.574, 18.17], [9.38, 2.121, 18.495], [6.91, 1.253, 18.057], [3.042, 2.107, 20.609], [9.269, 1.324, 12.138], [3.68, 1.418, 13.371], [9.971, 7.106, 20.226], [0.781, 0.163, 17.12], [6.358, 6.942, 17.933], [2.593, 2.017, 17.118], [2.566, 7.573, 18.979], [4.346, 9.656, 14.053], [10.055, 3.759, 20.365], [7.478, 3.55, 20.315], [5.4, 8.418, 17.787], [8.873, 9.423, 18.285]]}, "structure_after_r2SCAN": {"cell_angstrom": [10.5, 10.5, 31.0], "elements": "O O O O Si O Si O O O O O Si O O Si Si Si O Si Si O O O Si O Si O O Si O O O Si O O O O O Si Si O O Si O O O O O Si Si O O O O O O Si Si O Si O O O Si Si O O Si O O Si O O Hf Hf O O O O O O O O O Hf Hf O Hf O Hf Hf Hf Hf O O Hf O Hf O O O O O O O O Hf Hf O Hf Hf Hf O O O Hf O O O O O O Hf O Hf O O O O O O Hf Hf O O O Hf O O O O Hf Hf O Tc O O O O O O O P Tc P Tc O P O O O O P O O O O Tc O O O O O O O", "tags": "10110000110111101011100100001110110111110001000101110100000011100101001011211212112221121211122221221211121222221122222121121111121221211112221211111111111111111111111111111111", "positions_angstrom": [[5.17, 10.322, 11.613], [8.443, 6.073, 7.696], [6.368, 5.476, 12.279], [5.368, 10.512, 19.45], [9.724, 2.888, 8.178], [2.887, 0.908, 7.882], [4.263, 3.494, 6.85], [10.034, 6.24, 5.686], [0.877, 9.39, 9.909], [2.378, 3.409, 12.27], [4.219, 4.968, 6.183], [10.1, 6.588, 10.02], [3.659, 1.73, 9.06], [4.915, 6.369, 10.283], [0.947, 5.447, 12.073], [7.697, 0.242, 5.707], [2.53, 1.844, 12.079], [8.454, 5.959, 6.063], [9.464, 0.715, 14.745], [2.416, 4.897, 11.73], [5.034, 6.303, 11.902], [3.634, 6.554, 8.045], [2.22, 6.694, 5.88], [9.495, 3.266, 13.714], [1.938, 1.7, 6.796], [7.77, 4.581, 5.473], [6.352, 8.117, 5.967], [4.83, 7.526, 5.823], [7.77, 5.522, 10.019], [6.0, 0.423, 10.391], [8.284, 3.654, 11.588], [3.028, 2.708, 6.094], [8.922, 8.79, 8.831], [9.1, 5.667, 9.103], [8.655, 2.882, 6.99], [9.152, 2.075, 9.486], [5.067, 7.817, 12.459], [3.662, 5.642, 12.463], [2.958, 1.634, 10.526], [8.45, 2.176, 10.96], [7.491, 9.409, 8.35], [9.236, 10.458, 5.264], [0.541, 7.594, 7.781], [1.688, 8.593, 11.064], [6.641, 9.567, 5.235], [3.904, 3.24, 8.442], [10.012, 4.357, 8.812], [6.8, 9.707, 9.75], [6.643, 8.289, 7.55], [3.445, 6.344, 9.604], [7.808, 5.192, 11.608], [2.801, 9.351, 11.965], [7.672, 0.173, 7.341], [0.538, 7.96, 12.022], [0.144, 10.117, 7.549], [0.609, 8.67, 5.38], [5.844, 3.1, 6.679], [0.024, 8.908, 8.629], [0.727, 7.261, 6.181], [7.322, 1.73, 5.155], [10.349, 6.542, 11.643], [2.68, 5.0, 10.121], [2.561, 7.53, 10.234], [1.306, 0.767, 5.624], [0.179, 10.134, 5.918], [4.354, 9.24, 12.453], [0.671, 2.4, 7.596], [8.933, 6.143, 12.314], [3.73, 6.478, 6.447], [7.495, 7.1, 5.421], [5.077, 1.01, 9.219], [7.357, 3.101, 6.062], [10.442, 0.429, 19.866], [10.339, 2.118, 21.795], [7.387, 7.382, 25.03], [1.097, 4.096, 21.322], [10.152, 5.672, 21.831], [8.534, 2.132, 25.458], [7.536, 2.142, 21.741], [8.861, 3.884, 23.645], [5.161, 1.974, 21.855], [2.497, 2.437, 21.773], [3.284, 5.629, 25.456], [0.887, 3.88, 23.452], [0.848, 9.132, 25.411], [1.167, 0.361, 21.368], [3.889, 9.185, 19.874], [8.536, 9.13, 25.458], [8.954, 2.233, 20.254], [6.135, 3.884, 23.445], [0.923, 7.336, 21.329], [6.137, 3.801, 21.322], [8.581, 0.591, 16.872], [7.387, 3.882, 25.032], [3.29, 9.136, 25.454], [6.094, 9.134, 25.399], [4.726, 9.134, 23.925], [4.925, 7.522, 19.753], [9.978, 9.133, 23.936], [3.289, 2.133, 25.454], [8.251, 3.004, 16.037], [3.606, 3.882, 23.637], [7.08, 7.018, 16.419], [5.033, 5.835, 17.613], [4.897, 9.216, 21.722], [3.61, 7.383, 23.645], [2.014, 3.183, 19.567], [4.726, 2.134, 23.924], [7.39, 0.381, 25.031], [0.845, 2.134, 25.413], [9.978, 2.134, 23.937], [2.14, 3.881, 25.035], [6.419, 0.304, 21.258], [7.038, 10.187, 16.056], [8.859, 7.386, 23.64], [6.09, 5.633, 25.402], [2.14, 7.382, 25.036], [6.136, 7.381, 23.443], [0.889, 7.385, 23.451], [5.019, 5.522, 21.809], [3.61, 0.385, 23.638], [2.081, 5.787, 21.028], [3.281, 10.494, 17.528], [2.144, 0.382, 25.036], [10.279, 9.22, 21.795], [6.159, 7.246, 21.314], [7.945, 0.499, 19.978], [2.91, 0.838, 20.078], [4.426, 3.038, 20.015], [0.842, 5.637, 25.403], [7.301, 6.929, 19.104], [8.532, 5.635, 25.454], [4.723, 5.632, 23.927], [8.821, 5.538, 19.964], [6.094, 2.135, 25.398], [2.184, 9.014, 21.006], [2.521, 0.322, 15.179], [5.614, 0.263, 17.283], [7.457, 8.877, 21.15], [8.862, 0.382, 23.645], [0.888, 0.382, 23.456], [6.137, 0.382, 23.445], [9.112, 9.315, 19.922], [9.974, 5.636, 23.93], [2.984, 7.316, 15.873], [10.23, 1.779, 13.636], [2.592, 4.481, 14.88], [7.482, 5.72, 21.42], [2.171, 5.058, 17.382], [1.173, 1.104, 12.499], [4.824, 1.246, 15.488], [1.082, 2.361, 14.731], [6.952, 1.599, 10.889], [9.077, 3.603, 17.13], [1.676, 3.696, 16.002], [2.173, 0.684, 16.761], [2.055, 6.854, 17.194], [0.464, 7.19, 16.81], [3.899, 0.617, 14.511], [-0.058, 4.107, 16.332], [8.728, 4.888, 17.827], [9.484, 2.406, 18.033], [7.015, 1.447, 17.817], [3.077, 2.375, 20.313], [9.266, 1.312, 12.054], [3.676, 1.461, 13.227], [9.98, 7.35, 19.857], [0.743, 0.379, 16.92], [6.105, 7.117, 17.768], [2.514, 2.246, 16.894], [2.504, 7.789, 18.588], [4.394, 9.737, 14.014], [10.108, 4.002, 19.992], [7.54, 3.776, 19.862], [5.278, 8.677, 17.504], [8.904, 9.536, 17.968]]}, "run_times": ["melt and quench of 2 cells with the learned potential PET-MAD, 64 runs (176 atoms): 3,109 to 8,227 s each on 4 vCPUs (AMD EPYC, Intel Xeon).", "r²SCAN relaxation, 126 runs (176 atoms): 161 to 2,006 s each on 16 vCPUs (AMD EPYC, Intel Xeon).", "HSE06 single point, 3 runs (176 atoms): 823 to 1,023 s each on 16 vCPUs (AMD EPYC)."]}